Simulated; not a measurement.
{"formula": "Y11Cu4In9", "space_group": "Cmmm", "property": "Bader charges", "method": {"name": "r²SCAN, with Bader's analysis of the density", "program": "our DFT code", "known_error": "In our tests on over 100 crystals, our DFT code's and VASP's mean charges of an element differed by 0.01 e in the median, and by about 0.3 e at most, in perchlorates, where our DFT code's match a calculation with all the electrons."}, "notes": ["Sites are numbered by element in the order of the structure's list, and are given only where an element's atoms differ by 0.05 e or more.", "A Bader charge is not an oxidation state: in a salt it's usually smaller, and in an alloy it also counts how the atoms share the space.", "Our own script averages the atoms' charges, and gives any maximum of the density on a bond between two like atoms of a non-metal or metalloid to those atoms.", "Electrons between the atoms, as in an electride, count as an atom's unless the density has a maximum there."], "caution": "The crystal's structure or ground state is in some doubt; see the notes after the results.", "values": {"mean_charges_e": {"Y": 1.49, "Cu": -1.36, "In": -1.21}, "charges_of_unlike_sites_e": {"Y1": 1.41, "Y2": 1.6, "Y3": 1.39, "Y4": 1.59, "Y5": 1.45, "In1": -0.82, "In2": -1.27, "In3": -1.26}, "mean_basin_volumes_Å3": {"Y": 17.7, "Cu": 23.0, "In": 32.7}}, "structure": {"cell": {"a": 14.415, "b": 21.69, "c": 3.713}, "sites": [["Y", "2a", 0, 0, 0], ["Y", "4g", 0.3082, 0, 0], ["Y", "4i", 0, 0.162, 0], ["Y", "4i", 0, 0.3721, 0], ["Y", "8p", 0.244, 0.1706, 0], ["Cu", "8q", 0.1503, 0.4002, 0.5], ["In", "2c", 0.5, 0, 0.5], ["In", "8q", 0.1057, 0.2637, 0.5], ["In", "8q", 0.1465, 0.0718, 0.5]], "relaxed_in": "r²SCAN", "starting_structure": "a calculated one from the Alexandria database"}, "ground_state": {"method": "r²SCAN", "program": "our DFT code", "energy_above_hull_meV_per_atom": 3, "magnetic_order": "none", "kind_of_order_is_decided_in_this_method": false}, "notes_on_the_results": {"notes": ["The remaining notes are on the crystal's structure and ground state.", "The magnetic order is undecided, since the lowest states are too close to rank with confidence."]}, "run_times": {"this_property": ["Our DFT code, r²SCAN single point with Bader charges (24 atoms, 168 k-points): 41 s on 16 vCPUs (Intel Xeon)."]}}